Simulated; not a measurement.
{"formula": "PdCu4Ge", "space_group": "C2/m", "property": "Bader charges", "method": {"name": "r²SCAN, with Bader's analysis of the density", "program": "our DFT code", "known_error": "In our tests on over 100 crystals, our DFT code's and VASP's mean charges of an element differed by 0.01 e in the median, and by about 0.3 e at most, in perchlorates, where our DFT code's match a calculation with all the electrons."}, "notes": ["A Bader charge is not an oxidation state: in a salt it's usually smaller, and in an alloy it also counts how the atoms share the space.", "Our own script averages the atoms' charges, and gives any maximum of the density on a bond between two like atoms of a non-metal or metalloid to those atoms.", "Electrons between the atoms, as in an electride, count as an atom's unless the density has a maximum there."], "values": {"mean_charges_e": {"Pd": -0.42, "Cu": 0.09, "Ge": 0.07}, "mean_basin_volumes_Å3": {"Pd": 15.8, "Cu": 11.5, "Ge": 14.2}}, "structure": {"cell": {"a": 8.368, "b": 3.814, "c": 5.107, "beta": 111.31}, "sites": [["Pd", "2a", 0, 0, 0], ["Cu", "4i", 0.32, 0, 0.6642], ["Cu", "4i", 0.3388, 0, 0.1727], ["Ge", "2c", 0, 0, 0.5]], "relaxed_in": "r²SCAN", "starting_structure": "a calculated one from the Alexandria database"}, "ground_state": {"method": "r²SCAN", "program": "our DFT code", "energy_above_hull_meV_per_atom": 60, "magnetic_order": "none"}, "run_times": {"this_property": ["Our DFT code, r²SCAN single point with Bader charges (6 atoms, 1,200 k-points): 51 s on 4 vCPUs (Intel Xeon)."]}}